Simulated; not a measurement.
{"formula": "MgCr2O4", "space_group": "Cmcm", "property": "the elastic constants, and the bulk, shear and Young's moduli", "method": {"name": "small strains, starting from the crystal as relaxed in MS2", "program": "VASP 6.6.1", "run_in": "MS2", "as_run": ["VASP strained the relaxed crystal, in MS2."], "in_general": "The cell is strained slightly along each independent direction, its atoms are relaxed, and the elastic constants are read from the stresses, in the ground state's own method and magnetic order. The moduli are Hill's means for a dense polycrystal at 0 K. They say how a perfect crystal gives at first, and nothing of when it yields or breaks. Our DFT code, VASP or ABINIT gives the forces and stresses, and our own scripts fit the constants to them. Outside our DFT code they also relax the atoms, and they correct VASP's stress for its cutoff."}, "notes": ["VASP strained the relaxed crystal, in MS2."], "values": {"bulk_modulus_in_GPa": 203, "shear_modulus_in_GPa": 104, "Young's_modulus_in_GPa": 267}, "structure": {"cell": {"a": 2.838, "b": 9.474, "c": 9.672}, "sites": [["Mg", "4c", 0, 0.1127, 0.25], ["Cr", "8f", 0, 0.3677, 0.0712], ["O", "4a", 0, 0, 0], ["O", "4c", 0, 0.4614, 0.25], ["O", "8f", 0, 0.2723, 0.6145]], "relaxed_in": "MS2", "starting_structure": "a calculated one from the Materials Project"}, "notes_on_the_results": {"notes": ["Elastic constants in GPa (atoms relaxed under strains of about 1%, x along a and y in the plane of a and b, averaged over magnetic domains): C₁₁ = 389, C₁₂ = 125, C₁₃ = 77.4, C₂₂ = 368, C₂₃ = 143, C₃₃ = 381, C₄₄ = 132, C₅₅ = 45.3, C₆₆ = 130.", "A polycrystal, by Hill's mean: bulk modulus 203 GPa, shear modulus 104 GPa, Young's modulus 267 GPa, Poisson's ratio 0.28."]}, "run_times": {"this_calculation": ["The learned potential PET-OMat, finite-difference Hessian to precondition DFT's relaxation, 9 runs (28 atoms): 10 to 16 s each on 4 vCPUs (AMD EPYC), summing to 2.2 min.", "VASP, MS2 relaxation in a fixed cell for the elastic constants, 9 runs (28 atoms, 90 k-points, spin-polarised): from 14 min (2 steps) to 1.7 h (3 steps) on 32 vCPUs, summing to 6.3 h.", "Together these used 201 vCPU-hours."]}}